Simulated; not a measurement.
{"defect": "In in place of Al", "place": "1.7 Å into the amorphous Al₂O₃ from interface 2, amorphous InGaZn₄O₇ over amorphous Al₂O₃", "stack": "amorphous Al₂O₃ on amorphous InGaZn₄O₇", "series": ["In on the Al site of amorphous Al₂O₃ in a stack of amorphous Al₂O₃ on amorphous InGaZn₄O₇, by its depth at interface 2, amorphous InGaZn₄O₇ over amorphous Al₂O₃"], "model": "The clean cell has 273 atoms and is 11.0 × 11.0 Å in the plane. It repeats 14 Å of amorphous InGaZn₄O₇ and 11 Å of amorphous Al₂O₃, with no vacuum. The periodic stack has 14 Å of amorphous InGaZn₄O₇ and 11 Å of amorphous Al₂O₃, with two abrupt interfaces and no hydrogen. Both glasses were melted and quenched together, with walls to keep their cations from mixing, on the learned potential NEP89, and then annealed on the learned potential PET-MAD, while a restraint kept the layers from polarising along the normal. This one was chosen from 10 that r²SCAN relaxed, by their energies, gaps, built-in fields and odd coordinations. r²SCAN aged it by keeping whichever of 490 local disturbances lowered it, and relaxed its atoms and its period at a fixed area. The disorder of so small a cell leaves a built-in field of about 0.6 V/nm in the amorphous Al₂O₃, in r²SCAN. It is one model of many possible local structures.", "method": "Plane-wave PAW DFT in our DFT code, with waves that fade out about a cutoff of 510 eV and end at 561, the one k-point (¼, ¼, ¼) and 0.01 eV of Gaussian smearing. The meta-GGA r²SCAN and the screened hybrid HSE06 each relaxed all the atoms, at a fixed lattice. The learned potential PET-MAD, which knows no charge, relaxed 44 starts near this site and proposed 15 forms. Rough neutral single points, and then the relaxed states' orbitals, suggested which charges could be stable with the Fermi level between about -0.2 and 4.1 eV on HSE06's scale below. No charge past ±4 was tried, nor past ±2 in a cell that differs from the clean one only by an O atom or an added H. r²SCAN relaxed the likeliest forms, and some that were built by rule, with the charge 0 or −1. In each charge that it held, it also relaxed any new form among the lowest two that another learned potential found from those forms and 32 or more distortions. That search had two rounds, whose starts and forms are counted together, repeats included. The second had more and other distortions, and handed up to twice as many forms to r²SCAN. HSE06 relaxed the lowest of them and further starts, with the charge 0 or −1. Each charge's lowest state was then solved again, in every functional, with a free spin and a search for lower electronic states. A charge counts only if it stays at the defect. Its periodic images are removed by this study's own solution of Komsa and Pasquarello's model, with a Gaussian charge and a fitted dipole between layers of calculated permittivity, lined up at the far atoms. As a check, HSE06 relaxed each state again in a cell of twice the area, without that search. A layer's band edges are calculated apart, in the same functional on a k-mesh, and lined up by the potential at its inner atoms. They are the bulk material's, and lack a thin layer's confinement, though a monolayer's are those of the lone sheet. A crystal's have r²SCAN's shift from spin–orbit coupling, which nothing else has, and a glass's lie in the tails of its bands. No energy has vibrations or temperature.", "known_errors": "Against 10 measured levels of dangling bonds at Si and SiC under SiO₂, HSE06 was 0.58 eV off on average (28% of the gap). That failed our check, as it did no better between like cases than predicting no change. On Si its +1/0 levels were on average 0.31 eV too low (28%), and its 0/−1 levels 0.13 eV too high (12%). On SiC those of a C adatom over a second-layer C, which may not be the measured centre, were 2.01 eV too high (62%). Against 46 measured levels of main-group defects in bulk crystals, placed in the middle of such stacks' channels, HSE06 gave a value for 43, and was 0.13 eV off on average (7% of the gap). That missed our marks, but beat predicting no change between like cases. Against 24 measured levels of transition metals placed likewise, HSE06 was 0.18 eV off on average (13% of the gap). That passed our check. Against 9 measured levels in insulators, which are less surely assigned, HSE06 gave a value for 7, and was 0.54 eV off on average (8% of the insulator's calculated gap), mostly too low. That missed our marks, but beat predicting no change between like cases. Against 36 measured valence offsets at insulators, HSE06 was 0.73 eV off on average (36% of their size), mostly too low. That missed our marks, but beat predicting no change between like cases. HSE06's isotropic hyperfine couplings were a median of 22% from 9 measured ones. That missed our marks, but beat predicting no change between like cases. A 4×4 k-mesh moved r²SCAN's formation energies of seven defects by up to 0.03 eV (about 1%) in a stack on Si that is 12 Å wide, and a Si vacancy's by 0.18 eV (about 5%) in one of 11 Å. The search for forms had one round unless the method says two, and it can miss a lower one, above all in a glass. After one round, a harder search put some charge over 0.1 eV lower in r²SCAN in 18 of 70 random defects, by 0.55 eV on average (19% of those formation energies) and up to 1.3. After two, a third round did so in 8 of 50 others, by 0.47 eV on average (23% of those formation energies) and up to 1.0. A state with fewer than two unpaired electrons had our DFT code's light search for lower electronic states, and its standard one lowered none of 180 such states. In 139 defects, VASP's r²SCAN levels on the same structures differed by 0.02 eV on average (0.8% of the first layer's HSE06 gap).", "notes": ["None of the other charges that were tried gave HSE06 a deep level in that range. This cell can't show a shallow level.", "The defect may have further levels in its own layer's wider gap, since a charge whose orbital lies in the bands of amorphous InGaZn₄O₇ can't be kept on it here."], "conventions": "Edges, levels and orbitals count from each functional's own valence edge of amorphous InGaZn₄O₇, where that layer comes nearest to the defect. A formation energy has the Fermi level there, and exchanges atoms with tetragonal In and fcc Al. A solid element has its r²SCAN structure, a dense k-mesh, and no spin unless it's Cr, Mn, Fe, Co or Ni. A hybrid's energy for a metal is a doubtful zero, as the program often warned there of an unstable state, and its search lowered Co and Ni by 0.1 to 0.3 eV an atom. Atoms keep their numbers in the clean stack. The near atoms' places count from the defect's centre, with z across the layers. Each is at its periodic image nearest that, so a bond may cross the cell's edge. An IAO charge is an atom's charge in our DFT code's intrinsic atomic orbitals.", "the_site_in_the_clean_stack_in_HSE06": {"atoms": [{"atom": "Al170", "bonds_angstrom": ["O 1.771", "O 1.826", "O 1.874", "O 1.937", "O 1.955"], "iao_charge": 1.22}]}, "band_edges_eV": {"HSE06": {"amorphous InGaZn₄O₇": {"valence": 0.0, "conduction": 2.47}, "amorphous Al₂O₃": {"valence": 0.0, "conduction": 5.43}}, "HISS": {"amorphous InGaZn₄O₇": {"valence": 0.0, "conduction": 3.4}, "amorphous Al₂O₃": {"valence": -0.1, "conduction": 6.41}}, "TASK": {"amorphous InGaZn₄O₇": {"valence": 0.0, "conduction": 2.25}, "amorphous Al₂O₃": {"valence": -0.19, "conduction": 5.93}}, "r²SCAN": {"amorphous InGaZn₄O₇": {"valence": 0.0, "conduction": 1.32}, "amorphous Al₂O₃": {"valence": -0.05, "conduction": 4.32}}}, "lowest held charges as the Fermi level rises through the gap of amorphous InGaZn₄O₇": {"HSE06": ["0"], "HISS": ["0"], "TASK": ["0"], "r²SCAN": ["0"]}, "charge_states": [{"charge": "0", "formation_energy_eV": {"HSE06": 4.24, "HISS": 4.4, "r²SCAN": 3.98}, "in_HSE06": {"net_spin_moment_mu_B": 0, "atoms": [{"atom": "In274", "bonds_angstrom": {"O242": 2.025, "O205": 2.058, "O236": 2.111, "O264": 2.141, "O235": 2.223}, "iao_charge": 1.22}, {"atom": "In20", "bonds_angstrom": {"O109": 2.157, "O226": 2.184, "O135": 2.2, "O240": 2.252, "O113": 2.303, "O120": 2.343}, "iao_charge": 1.23, "iao_charge_in_the_clean_stack": 1.25}, {"atom": "O139", "bonds_angstrom": {"Zn39": 2.13, "In21": 2.14, "In17": 2.165, "Zn47": 2.169}, "bond_angles_degrees": [82.0, 87.9, 96.0, 97.8, 128.3, 142.7], "iao_charge": -1.04, "iao_charge_in_the_clean_stack": -0.94}, {"atom": "Zn39", "bonds_angstrom": {"O117": 1.949, "O240": 1.952, "O89": 2.087, "O139": 2.13}, "bond_angles_degrees": [79.9, 85.1, 92.3, 118.4, 122.5, 155.8], "iao_charge": 1.51, "iao_charge_in_the_clean_stack": 1.52}, {"atom": "O241", "bonds_angstrom": {"Al187": 1.812, "Al173": 1.827, "Zn29": 2.006}, "bond_angles_degrees": [99.9, 113.3, 133.0], "iao_charge": -1.02, "iao_charge_in_the_clean_stack": -1.04}], "new_bonds_angstrom": {"In20–O113": 2.3, "Zn29–O241": 2.01, "Zn39–O139": 2.13, "O127–Al178": 2.22, "O205–In274": 2.06, "O235–In274": 2.22, "O236–In274": 2.11, "O242–In274": 2.02, "O264–In274": 2.14}, "broken_bonds_angstrom": {"In20–O139": 2.76, "Zn39–O241": 3.44}, "largest_move_of_a_host_atom_angstrom": {"within 5 Å": 0.6, "beyond": 0.86}, "included_correction_for_periodic_images_eV": 0.0, "near_atoms_angstrom": {"In274": [0.0, 0.0, 0.0], "O242": [1.62, -0.32, 1.17], "O205": [-1.46, -0.27, 1.43], "O236": [0.61, 0.65, -1.91], "O264": [-0.59, -1.79, -1.0], "O235": [0.74, 2.08, 0.27], "O198": [-1.8, 1.63, -0.82], "Al195": [-1.05, 1.23, -2.41], "Zn58": [2.07, 1.42, 1.75], "Al159": [1.66, 2.32, -1.32], "Zn29": [-1.26, -2.23, 1.84], "Al189": [-2.0, 1.26, 2.09], "O214": [2.29, -1.92, -1.05], "Al145": [0.8, -2.92, -1.32], "Al193": [2.6, -0.46, -2.01], "Al184": [-0.81, 3.23, -0.11], "Al175": [2.11, -1.76, 1.92], "O117": [-1.27, 2.82, 1.65], "O109": [-3.59, 1.58, 1.31], "O241": [-1.19, -4.08, 1.07], "O113": [4.09, 0.95, 1.88], "Al187": [0.57, -4.44, 1.27], "Al173": [-1.92, -4.84, -0.42], "Zn39": [-2.41, 4.08, 2.59], "O135": [4.85, 2.8, 0.25], "O89": [-0.75, 4.39, 3.82], "O120": [-4.8, 0.85, 3.81], "In20": [-5.28, 2.54, 2.25], "O240": [-4.18, 4.46, 1.86], "O139": [-3.63, 3.5, 4.24], "In21": [-3.59, 1.67, 5.35], "O226": [4.41, 4.0, 3.19], "Zn47": [-2.1, 4.56, 5.36], "In17": [-4.85, 5.24, 3.84]}}, "change of HSE06's formation energy in a cell of twice the area, eV": 0.12, "higher_forms_without_the_electronic_search": {"r²SCAN": [{"eV_higher": 0.05, "net_spin_moment_mu_B": 0, "new_bonds_angstrom": {"O198–In274": 2.48, "O205–In274": 2.07, "O235–In274": 2.2, "O236–In274": 2.13, "O242–In274": 2.04, "O264–In274": 2.12}}, {"eV_higher": 0.53, "net_spin_moment_mu_B": 0, "new_bonds_angstrom": {"In20–O113": 2.36, "Zn29–O241": 2.02, "Zn39–O139": 2.29, "O100–Al195": 2.02, "O135–Al169": 1.87, "Al176–O236": 2.16, "Al193–O236": 1.89, "O198–In274": 2.21, "O205–In274": 2.11, "O235–In274": 2.24, "O236–In274": 2.1, "O242–In274": 2.13, "O264–In274": 2.12}, "broken_bonds_angstrom": {"Zn39–O241": 3.37, "Al169–O198": 2.76, "Al195–O236": 3.03}}]}}], "to_add_to_HSE06's_formation_energies_eV": {"with Al from amorphous Al₂O₃ that is in equilibrium with the element O": -7.49}, "charges_tried_and_not_held": {"HSE06": {"−1": "an electron lay in the stack's own empty states, wholly or in part"}, "r²SCAN": {"−1": "an electron lay in the stack's own empty states, wholly or in part"}}, "agreement_of_the_functionals": {"formation_energies_of_one_sign": "1 of 1"}, "run_times": ["r²SCAN relaxation in our DFT code, 10 runs (273 atoms): 41 to 494 s each on 16 vCPUs (AMD EPYC, AMD EPYC 9755, Intel Xeon).", "search of the defect's forms with the learned potential PET-MAD, 2 runs (273 atoms): 188 to 208 s each on 16 vCPUs (Intel Xeon).", "r²SCAN single point with a search for lower states in our DFT code, 2 runs (273 atoms): 156 to 301 s each on 16 vCPUs (AMD EPYC, Intel Xeon Platinum 8488C).", "r²SCAN rough single points on the proposed forms in our DFT code, 4 runs (273 atoms): 132 to 369 s each on 16 vCPUs (AMD EPYC, Intel Xeon).", "relaxations with a learned potential, and not DFT, 2 runs (273 atoms): 8 s each on one shared H100.", "HSE06 relaxation in our DFT code, 3 runs (273 atoms): 400 to 768 s each on 16 vCPUs (AMD EPYC, Intel Xeon).", "HSE06 single point with a search for lower states in our DFT code, 2 runs (273 atoms): 607 to 697 s each on 32 vCPUs (AMD EPYC).", "HSE06 relaxation in our DFT code (273 atoms): 729 s on 32 vCPUs (AMD EPYC 9755).", "HISS single point with a search for lower states in our DFT code, 2 runs (273 atoms): 625 to 1,950 s each on 32 vCPUs (AMD EPYC, Intel Xeon).", "TASK single point with a search for lower states in our DFT code, 2 runs (273 atoms): 135 to 335 s each on 16 vCPUs (AMD EPYC).", "HSE06 relaxation in our DFT code (546 atoms): 30 s on one H200.", "HSE06 relaxation in our DFT code (546 atoms): 39 s on one H100."]}